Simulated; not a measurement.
{"formula": "Ag2PdIrF8", "space_group": "P-1", "property": "surface energy and band edges", "of": {"face": "(0 1 0)", "termination": "Ag, with F at 1.02 Å beneath it as cut"}, "method": {"name": "r²SCAN on a slab, with HSE06 for the band edges that are marked so", "program": "dft", "known_error": "Magnets with a gap are untested, and on ten faces of other crystals ionisation energies were on average 0.8 eV too low in r²SCAN and 0.4 eV off in HSE06, and up to 1.7 and 1.1 too low."}, "notes": ["The slab was started in the crystal's magnetic order, and no other was tried at the face.", "The moments are sizes, for each element's outermost atoms, however deep those lie. Each is within a sphere whose radius is about 0.4 of its atom's shortest bond, so a change in that bond at the face changes the value by that alone.", "The cut parts a slightly buckled plane of atoms, and a face that ends in the whole plane can have very different values.", "The cut breaks 17.6 Ag–F (2.36 to 2.55 Å) bonds per nm², for the two new faces together.", "The slab's atoms weren't shaken in DFT, so any distortion that orders the orbitals at the face may have been missed. In our tests with a U on six faces whose ions have a choice of orbitals, shaking lowered two surface energies, by 12 and 23%.", "The slab is bare and stoichiometric. A learned potential (PET-OMat) chose its cut and starting positions, from which r²SCAN relaxed it, with its middle held. A reconstruction may have been missed.", "The values leave out spin–orbit coupling.", "The remaining notes are on the crystal's structure and ground state.", "The magnetic orders were compared without spin–orbit coupling, which is strong on Ir, and can change which is lowest.", "r²SCAN can choose the wrong magnetic order, or give one to a crystal that really has none."], "caution": "Some of these results are doubtful; see the notes after them.", "values": {"surface_energy_J_per_m2": 0.29, "ionisation_energy_eV": 6.48, "electron_affinity_eV": 6.09, "ionisation_energy_hse06_eV": 7.45, "electron_affinity_hse06_eV": 5.71, "gap_at_face_eV": 0.39, "tensile_surface_stress_averaged_over_directions_N_per_m": -0.3, "outer_atoms_move_out_from_slab_middle_A": {"Ag": -1.0}, "moment_within_spheres_of_topmost_atoms_μB": {"Ir": 0.46}, "their_moment_within_spheres_in_the_crystal_μB": {"Ir": 0.46}}, "structure": {"cell": {"a": 4.808, "b": 5.207, "c": 7.083, "alpha": 86.31, "beta": 89.76, "gamma": 86.41}, "sites": [["Ag", "2i", 0.4461, 0.5127, 0.7468], ["Pd", "1a", 0, 0, 0], ["Ir", "1b", 0, 0, 0.5], ["F", "2i", 0.1346, 0.1339, 0.7393], ["F", "2i", 0.1124, 0.291, 0.3424], ["F", "2i", 0.3071, 0.7342, 1.0094], ["F", "2i", 0.3451, 0.7976, 0.4657]], "relaxed_in": "r²SCAN", "starting_structure": "a calculated one from the Alexandria database", "slab": {"atoms": 96, "thickness_A": 20.7, "surface_cell": {"a": 8.54, "b": 8.58, "gamma": 111.7}}}, "ground_state": {"method": "r²SCAN", "program": "dft", "energy_above_hull_meV_per_atom": 25, "magnetic_order": "antiferromagnetic", "kind_of_order_is_decided_in_this_method": false}, "notes_on_the_results": {"notes": ["Relaxing moves Ag atoms by up to 1.3 Å, so the values are of a face that has rearranged, and may no longer end as it was cut.", "The remaining notes are on the crystal's structure and ground state.", "The magnetic order is undecided, since the lowest states are too close to rank with confidence.", "The gap depends on the order: in r²SCAN and on the same k-points, another state, with a net moment of 1.0 μB per formula unit, has a gap that is 0.13 eV narrower.", "Without a U, the gap in r²SCAN of a compound with moments on an open d shell can be several times too narrow."]}, "run_times": {"this_property": ["The learned potential PET-OMat, first guess at the structure, which DFT may not use (24 atoms): 10 s on 4 vCPUs (Intel Xeon).", "The learned potential PET-OMat, screening and relaxations of candidate slabs, 4 runs: from 2.0 min (at most 96 atoms, 1 face) to 12 min (at most 96 atoms, 12 faces) on 16 vCPUs, summing to 23 min.", "r²SCAN relaxation in a fixed cell, 7 runs (spin-polarised, cell with vacuum): from 3.4 min (72 atoms, 9 k-points, 10 steps) to 14 min (120 atoms, 9 k-points, 15 steps) on 16 vCPUs (Intel Xeon), summing to 50 min.", "r²SCAN single point, 12 runs (spin-polarised): from 21 s (24 atoms, 112 k-points) to 8.6 min (120 atoms, 16 k-points, cell with vacuum) on 16 vCPUs, summing to 31 min.", "r²SCAN single point with band energies, 5 runs (spin-polarised): from 15 s (24 atoms, 3×3×3 k-mesh, bands at 1 k-point) to 8.1 min (96 atoms, 16 k-points, bands at 20 k-points, cell with vacuum) on 16 vCPUs, summing to 16 min.", "HSE06 single point with band energies (24 atoms, 3×3×3 k-mesh, bands at 6 k-points, spin-polarised): 76 s on 16 vCPUs (AMD EPYC).", "HSE06 single point, 2 runs (72 atoms, spin-polarised, cell with vacuum): 5.3 min (4 k-points) and 10 min (6 k-points) on 16 vCPUs (AMD EPYC).", "Together these used 37 vCPU-hours.", "These runs were for 4 cuts of its faces together."]}}